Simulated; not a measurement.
{"series": "Core levels after a step on bare Pt(111): a precursor of Si dissociates at its bond to Cl", "what_changes": "the rest of the precursor", "about": "These values are gathered from the members' own records, and the series may have further members that aren't given here. A pair of members is compared in the methods that have both. The methods disagree on it if two put it in opposite orders, each by more than any stated margin, and it's otherwise too close to tell if one is within that margin. Signs are counted likewise. A percentage is null where the mean size is within the margin. Agreement between methods doesn't show that they're right.", "quantities": [{"quantity": "Si 2p3/2 binding energy from the Fermi level, in eV", "methods_and_checks": ["Plane-wave PAW DFT in VASP 6.6.1, as the difference of total energies with and without a core hole, corrected on a surface for the hole's periodic images. Each functional takes the same structure, which r²SCAN+rVV10 in our DFT code relaxed, mostly from a learned potential's proposal. Each element's binding energies are tied to one measured line, so the functionals' agreement on their size shows little, and it's their changes between members that test them. The runs have a frozen core, and on our test molecules r²SCAN's 2p shifts of Al, Si, P and S were on average 6 to 7% larger than all-electron PySCF's, by up to 0.6 eV, and some metals' were off by as large a share or more. A small shift whose initial- and final-state parts nearly cancel can be off by a larger one. A member with unlike atoms of an element gives the sort that its note names. Unless the quantity names an element, that atom can be of another element from one member to the next, as the one that binds comes first. Outside metals each face has its own zero, its vacuum level, so a change of binding energy between faces includes that of their potentials, and spectra wouldn't show it as it stands. Members can differ in their site and coverage, and their own records have the known errors."], "members": [{"member": "SiCl₄", "note": "2p3/2 of Si in Cl3Si, bonded to 3 Cl, and to Pt of the surface; its own record has a doubt; its sort is unchecked against measurements", "r²SCAN": 101.42, "RPBE": 101.34, "PBEsol": 101.33}, {"member": "SiH₂Cl₂", "note": "2p3/2 of Si in ClH2Si, bonded to 2 H and Cl, and to Pt of the surface; its own record has a doubt; its sort is unchecked against measurements", "r²SCAN": 100.15, "RPBE": 100.17, "PBEsol": 100.15}], "agreement": {"margin": 0.1, "all methods": {"on_each_member's_sign": {"agree": 2, "disagree": 0}, "on_each_pair's_order": {"agree": 1, "disagree": 0}}, "RPBE against r²SCAN": {"on_each_member's_sign": {"agree": 2, "disagree": 0}, "on_each_pair's_order": {"agree": 1, "disagree": 0}, "mean_difference": -0.03, "mean_absolute_difference_as_percent_of_the_mean_size": 0.0, "mean_absolute_difference_in_changes_between_members_as_percent_of_their_mean_size": 7.9}, "PBEsol against r²SCAN": {"on_each_member's_sign": {"agree": 2, "disagree": 0}, "on_each_pair's_order": {"agree": 1, "disagree": 0}, "mean_difference": -0.045, "mean_absolute_difference_as_percent_of_the_mean_size": 0.0, "mean_absolute_difference_in_changes_between_members_as_percent_of_their_mean_size": 7.1}}}, {"quantity": "Cl 2p3/2 binding energy from the Fermi level, in eV", "methods_and_checks": ["Plane-wave PAW DFT in VASP 6.6.1, as the difference of total energies with and without a core hole, corrected on a surface for the hole's periodic images. Each functional takes the same structure, which r²SCAN+rVV10 in our DFT code relaxed, mostly from a learned potential's proposal. Each element's binding energies are tied to one measured line, so the functionals' agreement on their size shows little, and it's their changes between members that test them. The runs have a frozen core, and on our test molecules r²SCAN's 2p shifts of Al, Si, P and S were on average 6 to 7% larger than all-electron PySCF's, by up to 0.6 eV, and some metals' were off by as large a share or more. A small shift whose initial- and final-state parts nearly cancel can be off by a larger one. A member with unlike atoms of an element gives the sort that its note names. Unless the quantity names an element, that atom can be of another element from one member to the next, as the one that binds comes first. Outside metals each face has its own zero, its vacuum level, so a change of binding energy between faces includes that of their potentials, and spectra wouldn't show it as it stands. Members can differ in their site and coverage, and their own records have the known errors."], "members": [{"member": "SiCl₄", "note": "2p3/2 of Cl, bonded to 3 Pt of the surface; its own record has a doubt; its sort is unchecked against measurements", "r²SCAN": 198.42, "RPBE": 198.51, "PBEsol": 198.57}, {"member": "SiH₂Cl₂", "note": "2p3/2 of Cl, bonded to 3 Pt of the surface; its own record has a doubt; its sort is unchecked against measurements", "r²SCAN": 198.41, "RPBE": 198.51, "PBEsol": 198.56}], "agreement": {"margin": 0.1, "all methods": {"on_each_member's_sign": {"agree": 2, "disagree": 0}, "on_each_pair's_order": {"agree": 0, "disagree": 0, "too_close_to_tell": 1}}, "RPBE against r²SCAN": {"on_each_member's_sign": {"agree": 2, "disagree": 0}, "on_each_pair's_order": {"agree": 0, "disagree": 0, "too_close_to_tell": 1}, "mean_difference": 0.095, "mean_absolute_difference_as_percent_of_the_mean_size": 0.0, "mean_absolute_difference_in_changes_between_members_as_percent_of_their_mean_size": null}, "PBEsol against r²SCAN": {"on_each_member's_sign": {"agree": 2, "disagree": 0}, "on_each_pair's_order": {"agree": 0, "disagree": 0, "too_close_to_tell": 1}, "mean_difference": 0.15, "mean_absolute_difference_as_percent_of_the_mean_size": 0.1, "mean_absolute_difference_in_changes_between_members_as_percent_of_their_mean_size": null}}}, {"quantity": "shift from the substrate's own line, of a surface atom that the species has changed, in eV", "methods_and_checks": ["Plane-wave PAW DFT in VASP 6.6.1, as the difference of total energies with and without a core hole, corrected on a surface for the hole's periodic images. Each functional takes the same structure, which r²SCAN+rVV10 in our DFT code relaxed, mostly from a learned potential's proposal. Each element's binding energies are tied to one measured line, so the functionals' agreement on their size shows little, and it's their changes between members that test them. The runs have a frozen core, and on our test molecules r²SCAN's 2p shifts of Al, Si, P and S were on average 6 to 7% larger than all-electron PySCF's, by up to 0.6 eV, and some metals' were off by as large a share or more. A small shift whose initial- and final-state parts nearly cancel can be off by a larger one. A member with unlike atoms of an element gives the sort that its note names. Unless the quantity names an element, that atom can be of another element from one member to the next, as the one that binds comes first. Outside metals each face has its own zero, its vacuum level, so a change of binding energy between faces includes that of their potentials, and spectra wouldn't show it as it stands. Members can differ in their site and coverage, and their own records have the known errors."], "members": [{"member": "SiCl₄", "note": "4f7/2 of surface Pt bonded to 9 Pt, and to Si of the species; its own record has a doubt; its sort is unchecked against measurements", "r²SCAN": 0.74, "RPBE": 0.64, "PBEsol": 0.59}, {"member": "SiH₂Cl₂", "note": "4f7/2 of surface Pt bonded to 9 Pt, and to Si of the species; its own record has a doubt; its sort is unchecked against measurements", "r²SCAN": 0.66, "RPBE": 0.58, "PBEsol": 0.52}], "agreement": {"margin": 0.1, "all methods": {"on_each_member's_sign": {"agree": 2, "disagree": 0}, "on_each_pair's_order": {"agree": 0, "disagree": 0, "too_close_to_tell": 1}}, "RPBE against r²SCAN": {"on_each_member's_sign": {"agree": 2, "disagree": 0}, "on_each_pair's_order": {"agree": 0, "disagree": 0, "too_close_to_tell": 1}, "mean_difference": -0.09, "mean_absolute_difference_as_percent_of_the_mean_size": 12.9, "mean_absolute_difference_in_changes_between_members_as_percent_of_their_mean_size": null}, "PBEsol against r²SCAN": {"on_each_member's_sign": {"agree": 2, "disagree": 0}, "on_each_pair's_order": {"agree": 0, "disagree": 0, "too_close_to_tell": 1}, "mean_difference": -0.145, "mean_absolute_difference_as_percent_of_the_mean_size": 20.7, "mean_absolute_difference_in_changes_between_members_as_percent_of_their_mean_size": null}}}]}